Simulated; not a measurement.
{"formula": "Ba2Ga2Ge", "space_group": "C2/m", "property": "electric field gradients and quadrupole couplings", "method": {"name": "r²SCAN", "program": "dft", "known_error": "In our tests on 74 crystals, 83 quadrupole couplings of various elements lay typically 10% from the measured ones, and within 25% four times in five, though small ones can be far off."}, "notes": ["The gradients are for atoms at rest. Vzz is the tensor's principal value of largest size. A coupling is the size of eQVzz/h, for the isotope's tabulated quadrupole moment Q (Stone, IAEA, INDC(NDS)-0833, 2021). A site's number counts its element's sites in the structure's order."], "caution": "Some of these results are doubtful; see the notes after them.", "values": {"sites": {"Ba1": {"Vzz_1e21_V_per_m2": -6.54, "asymmetry": 0.12, "isotope": "137Ba", "quadrupole_coupling_size_MHz": 37.3, "highest_NQR_line_MHz": 18.7}, "Ba2": {"Vzz_1e21_V_per_m2": 5.92, "asymmetry": 0.1, "isotope": "137Ba", "quadrupole_coupling_size_MHz": 33.8, "highest_NQR_line_MHz": 16.9}, "Ga1": {"Vzz_1e21_V_per_m2": -2.58, "asymmetry": 0.38, "Vzz_axis": "towards a neighbouring Ga", "isotope": "69Ga", "quadrupole_coupling_size_MHz": 10.7, "highest_NQR_line_MHz": 5.46}, "Ga2": {"Vzz_1e21_V_per_m2": -4.11, "asymmetry": 0.28, "Vzz_axis": "at 24° to its shortest bond (to Ge)", "isotope": "69Ga", "quadrupole_coupling_size_MHz": 17.0, "highest_NQR_line_MHz": 8.61}, "Ge": {"Vzz_1e21_V_per_m2": -5.84, "asymmetry": 0.3, "isotope": "73Ge", "quadrupole_coupling_size_MHz": 27.7, "highest_NQR_line_MHz": 4.58}}}, "structure": {"cell": {"a": 12.766, "b": 4.341, "c": 11.909, "beta": 110.23}, "sites": [["Ba", "4i", 0.0989, 0, 0.3997], ["Ba", "4i", 0.2912, 0, 0.8612], ["Ga", "4i", 0.0255, 0, 0.9098], ["Ga", "4i", 0.3752, 0, 0.3661], ["Ge", "4i", 0.4327, 0, 0.1795]], "relaxed_in": "r²SCAN", "starting_structure": "a calculated one from the Alexandria database"}, "ground_state": {"method": "r²SCAN", "program": "dft", "energy_above_hull_meV_per_atom": 77, "magnetic_order": "none"}, "notes_on_the_results": {"notes": ["By Löwdin's projections, Ga1's p orbital along the axis of Vzz holds 0.74 electrons, and the two across it 0.73 each on average; Ga2's p orbital along the axis of Vzz holds 0.75 electrons, and the two across it 0.68 each on average. These counts move charge from anions to cations, so they compare only between sites with like neighbours, and to about 0.03 electron. In our tests an imbalance of under 0.2 electron followed the gradient poorly.", "At Ba1, Ba2 and Ge, a coarser mesh of k-points may change the gradient by up to a quarter, or by 0.04 × 10²¹ V/m² where it is small."]}, "run_times": {"this_property": ["r²SCAN single point with electric field gradients, 2 runs (10 atoms): 23 s (675 k-points) and 48 s (1,458 k-points) on 16 vCPUs (AMD EPYC).", "r²SCAN single point (10 atoms, 288 k-points): 16 s on 16 vCPUs (AMD EPYC).", "Together these used 23 vCPU-minutes."]}}